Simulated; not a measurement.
{"formula": "Rb5CuCl6", "space_group": "C2/m", "property": "relaxed structure and formation energy", "method": {"name": "r²SCAN+rVV10", "program": "dft"}, "notes": ["A learned potential took the relaxation's first steps, and DFT finished it. No distortion of lower symmetry was looked for, except any that an order of spins or orbitals brings, so the crystal may be unstable against one.", "The hull is built from a list of measured and predicted phases of these elements, in the same method. Most of those were relaxed by a learned potential and then loosely by DFT, which in a few left the potential's cell as it was.", "In our tests the cohesive energies of 22 transition metals missed by 0.4 eV per atom on average, and a compound carries its elements' errors in proportion.", "A label such as Rb1 counts that element's sites, in the structure's order.", "The formation energy is relative to bcc Rb, fcc Cu and Cl₂ molecules.", "Our list of phases has no other structure of this formula, so none was compared.", "r²SCAN binds monovalent Cu in halides too weakly against divalent Cu and the metal, by 0.3 to 0.5 eV for each Cu atom in our tests against measurement. So it makes the real CuCl, CuBr and CuI unstable, and halides with less Cu too stable.", "r²SCAN+rVV10 puts Cu's and Ag's filled d levels too high, so such a compound's gap is typically 1 to 2 eV too narrow, and can close."], "structure": {"cell": {"a": 7.842, "b": 13.574, "c": 7.837, "beta": 107.05}, "sites": [["Rb", "2a", 0, 0, 0], ["Rb", "4g", 0, 0.3435, 0], ["Rb", "4h", 0, 0.1777, 0.5], ["Cu", "2d", 0, 0.5, 0.5], ["Cl", "4i", 0.3188, 0, 0.6627], ["Cl", "8j", 0.233, 0.1702, 0.2319]], "relaxed_in": "r²SCAN+rVV10", "before_relaxation": {"source": "a calculated one from the Alexandria database", "space_group": "C2/m", "cell": {"a": 8.053, "b": 14.062, "c": 7.997, "beta": 105.7}, "sites": [["Rb", "2a", 0, 0, 0], ["Rb", "4g", 0, 0.3406, 0], ["Rb", "4h", 0, 0.1842, 0.5], ["Cu", "2d", 0, 0.5, 0.5], ["Cl", "4i", 0.3256, 0, 0.6649], ["Cl", "8j", 0.2248, 0.1712, 0.2264]]}}, "values": {"formation_energy_eV_per_atom": -1.929, "energy_above_hull_meV_per_atom": 86, "cohesive_energy_eV_per_atom": 3.28, "band_gap_eV": 2.85, "gap_is_direct": false, "least_direct_gap_eV": 2.88, "density_g_per_cm3": 2.93, "volume_Å3_per_atom": 33.23, "magnetic_order": "none", "dimensions_of_bonding": 3, "is_polar": false, "nearest_neighbours_Å": {"Cu–Cl": 2.17, "Rb–Cl": 3.15}, "neighbours": {"Rb1": "4 Cl at 3.17 Å [RbCl₄ square, angles 86 to 94°]", "Rb2": "6 Cl (2 at 3.15, 2 at 3.20 and 2 at 3.36 Å) [RbCl₆ octahedron, angles 77 to 107°]", "Rb3": "6 Cl (2 at 3.16, 2 at 3.24 and 2 at 3.44 Å) [RbCl₆ octahedron, angles 74 to 103°]", "Cu": "2 Cl at 2.17 Å (180° apart)", "Cl1": "1 Cu at 2.17 Å and 4 Rb (2 at 3.36 and 2 at 3.44 Å)", "Cl2": "5 Rb at 3.15 to 3.24 Å"}, "lowest_mixture_of_other_formulas": [{"formula": "RbCl", "space_group": "Pm-3m", "share_of_atoms": 0.667, "formation_energy_eV_per_atom": -2.282, "structure_is_from": "the Materials Project"}, {"formula": "Rb2CuCl4", "space_group": "Cmce", "share_of_atoms": 0.292, "formation_energy_eV_per_atom": -1.693, "structure_is_from": "the Materials Project"}, {"formula": "Cu", "share_of_atoms": 0.042}], "energy_above_that_mixture_meV_per_atom": 86}, "notes_on_the_results": {"notes": ["The RbCl in the mixture lies 5 meV per atom below its usual form, which is in space group Fm-3m (COD 9009736).", "No moments survive from a start with parallel spins.", "The band gap is indirect, from the zone-boundary point k = (0, 0, 0.5) to Γ. The least direct gap lies at Γ. Here k is in the reciprocal axes of the conventional cell."], "on_the_method": {"known_error": "On compounds with a large volume per atom in our tests, it missed measured formation enthalpies by 0.06 eV per atom and volumes by 1.7% on average. Its competing phases and elements may have used any of our builds. Put on one zero, their energies agreed within 0.13 meV per atom in nine of ten, but about one magnetic run in fifty ended in another state."}}, "run_times": {"relaxation_and_ground_state": ["The learned potential PET-MAD, first guess at the structure, which DFT may not use (12 atoms): 12 s on 4 vCPUs (AMD EPYC).", "r²SCAN+rVV10 single point (12 atoms, 3×3×3 k-mesh, spin-polarised): 21 s on 4 vCPUs (Intel Xeon).", "r²SCAN+rVV10 single point (12 atoms, 5×5×5 k-mesh): 11 s on 16 vCPUs (Intel Xeon).", "r²SCAN+rVV10 relaxation (12 atoms, 3×3×3 k-mesh, 5 steps): 8 s on 16 vCPUs (Intel Xeon).", "r²SCAN+rVV10 single point with band energies, 2 runs (12 atoms, 3×3×3 k-mesh): 9 s (bands at 81 k-points) and 9 s (bands at 34 k-points) on 16 vCPUs (Intel Xeon).", "Together these used 12 vCPU-minutes."]}}